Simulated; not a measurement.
{"step": "CH3C(CH2)CCH* → CH2C(CH2)CCH* + H*", "face": "CsCl-type RuSi(110)", "about": "Part of a network of reactions for the thermal atomic layer deposition of RuSi on itself. The slab was cut from the crystal at rev-vdW-DF2's lattice (a = 2.931 Å), and is 6.3 Å thick, with its lowest 50% of atoms held and Ru and Si outermost. In rev-vdW-DF2 it had the lowest surface energy of 8 endings of 5 low-index faces that aren't polar, each in its smallest cell, at chemical potentials midway between those of the film's equilibria with its two neighbouring solids. In rev-vdW-DF2's tests of this slab with Cl, CO and an adatom, a finer k-mesh than the energies' moved an energy of adsorption by up to 0.03 eV (1.5%), a wider cell (where the site was the same) by 0.02 eV (1.1%), and more held layers by 0.04 eV (2.2%), where the percentages are of those energies' mean size. The film is taken to be this form of the crystal, though it may grow in another, or be amorphous.", "method": "Plane-wave PAW DFT in our DFT code. rev-vdW-DF2 made the structures and vibrations, from starts that learned potentials proposed, and r²SCAN+rVV10, optB88-vdW and RPBE are single points on those structures. optB88-vdW is close kin to rev-vdW-DF2, so their agreement shows little, and RPBE has no dispersion, so it binds large fragments too weakly. A star marks what is adsorbed. Each fragment is alone in its cell on a clean face, where a film that grows is crowded and rough. Energies are electronic, with no zero-point energy unless they say so. The slab is Ru32Si32, with its lowest 32 atoms held, in a cell of 0.97 nm² by 25 Å, with a dipole correction. Its k-mesh is 2×2 shifted for structures and 3×3 for energies, which are extrapolated from a Gaussian smearing of 0.2 eV. Each energy had a search for lower electronic states. rev-vdW-DF2's also tested for a magnet, and the other methods have spin only where it found one. Wavenumbers are with the slab held still, so by the reduced mass the stretch of a bond to one of its atoms is too low, by up to about half where that atom is much the lighter. Reactants and products are each at their lowest found, and apart, from runs that aren't among those timed here. Free molecules and solids were relaxed in rev-vdW-DF2 too, in cells and meshes of their own, and each method has one cutoff for them and the slab. Atoms count as bonded within 1.22 times the sum of their covalent radii plus 0.1 Å, and hollows of different stacking aren't told apart.", "search": "The learned potential PET-MAD began 18 scans and 40 guesses with the bonds half made, and refined the lowest, which it also tried at 24 other places. Another learned potential climbed from 32 copies of the lowest tops. DFT tried 3 of the lowest paths, and a lower one may exist. Moves between sites and conformers are taken to be faster than the step. One calculator jumped between all these structures, which is the likely cause of any warning on its trajectory's energy.", "known_errors": ["Against 15 barriers of small molecules on Ru, Rh, Ir and NiAl, derived from measurements (three are those of functionals that match molecular beams, one of them RPBE), the mean absolute error was 0.41 eV (46% of the mean size) in rev-vdW-DF2, 0.50 (55%) in r²SCAN+rVV10, 0.35 (39%) in optB88-vdW and 0.16 (18%) in RPBE. On average rev-vdW-DF2 put the 7 from the gas 0.56 eV (77%) too low, the 5 splittings on the surface 0.29 eV (31%) too low and the 3 recombinations 0.28 eV (22%) too high. In rev-vdW-DF2, 29 differences between them of over 0.2 eV (0.87 on average) were 58% off, and 86% had the right sign. So rev-vdW-DF2 missed our pass mark (0.2 eV and 25%, with differences under 50% off and 85% right in sign). RPBE met it. Trends between faces are barely tested. No measured case had a halogen, a precursor or a large ligand, or was on Mo or a silicide.", "A random 162 steps were searched again on PET-MAD alone, about three times as hard and from another seed. In rev-vdW-DF2 its top was over 0.1 eV lower (about 14% of a typical barrier) in 24, and that much higher in 11. Only 10 of the lower ones were converged saddles that lead to the products, and those were at most 0.5 eV lower.", "As a test of the program alone, VASP made r²SCAN+rVV10 single points on the same structures for 1099 steps of smaller fragments without spin. Its barriers differed from our DFT code's by a mean 0.004 eV (0.6% of their mean size), and by at most 0.03."], "outcome": "The top is a saddle that was converged on DFT's forces, with a negative curvature along its mode. DFT relaxations from its two sides gave the structures before and after it. Those could stop at 0.05 eV/Å, so either may be a shelf and no true minimum.", "top_above_the_reactants_eV": {"rev-vdW-DF2": 1.31, "r²SCAN+rVV10": 1.39, "optB88-vdW": 1.34, "RPBE": 1.34, "range": "0.08 eV, 6% of their mean size (0.08 eV without RPBE)"}, "top_above_the_free_molecule_eV": {"rev-vdW-DF2": -1.18, "r²SCAN+rVV10": -1.32, "optB88-vdW": -1.01, "RPBE": 0.36, "range": "1.68 eV, 174% of their mean size (0.31 eV without RPBE)", "signs": "differ, but only by RPBE's"}, "reaction_energy_eV": {"rev-vdW-DF2": 0.76, "r²SCAN+rVV10": 0.84, "optB88-vdW": 0.7, "RPBE": 0.88, "range": "0.18 eV, 23% of their mean size (0.14 eV without RPBE)", "signs": "agree"}, "rates": {"about": "By transition-state theory, at kT/h over the highest in free energy of the top and the two sides, with no tunnelling, diffusion or count of equivalent paths. Where two fragments meet, a constant is per site, and is to be multiplied by both coverages. The adsorbate's atoms vibrate harmonically on a rigid slab, with imaginary modes and those under 50 cm⁻¹ raised to that, which understates the entropy of what is loosely bound.", "°C": [200, 300, 400], "forward": {"rev-vdW-DF2_zero_point_change_to_the_top_eV": -0.21, "rev-vdW-DF2_prefactor_over_the_top_at_300_°C_per_s": "7.5e+12", "log10_rate_constant_per_s": {"rev-vdW-DF2": [1.1, 3.2, 4.7], "r²SCAN+rVV10": [0.2, 2.5, 4.1], "optB88-vdW": [0.8, 2.9, 4.5], "RPBE": [0.8, 2.9, 4.5], "range": [0.9, 0.7, 0.6], "range_without_RPBE": [0.9, 0.7, 0.6]}}, "backward": {"rev-vdW-DF2_zero_point_change_to_the_top_eV": -0.06, "rev-vdW-DF2_prefactor_over_the_top_at_300_°C_per_s": "1.3e+13", "log10_rate_constant_per_s": {"rev-vdW-DF2": [7.9, 8.8, 9.5], "r²SCAN+rVV10": [7.8, 8.8, 9.5], "optB88-vdW": [6.9, 8.0, 8.8], "RPBE": [8.8, 9.6, 10.2], "range": [1.9, 1.6, 1.4], "range_without_RPBE": [1.0, 0.8, 0.7]}}, "from_the_gas": {"about": "Of an ideal gas that is trapped at every collision, and then either leaves or takes this step, on 15 sites a nm².", "collisions_per_site_and_s_at_10_Pa": [9900.0, 9000.0, 8300.0], "log10_chance_per_collision": {"rev-vdW-DF2": [0.0, 0.0, 0.0], "r²SCAN+rVV10": [0.0, 0.0, 0.0], "optB88-vdW": [0.0, 0.0, 0.0], "RPBE": [-9.5, -9.0, -8.6], "range": [9.5, 9.0, 8.6], "range_without_RPBE": [0.0, 0.0, 0.0]}}}, "in_rev-vdW-DF2": {"apart": {"CH3C(CH2)CCH*": "C to 1 Ru and 1 Si (×2); C to 1 Ru (×2)", "CH2C(CH2)CCH*": "C to 1 Ru and 1 Si (×2); C to 1 Ru (×2); C to 1 Si", "H*": "H to 1 Ru"}, "along_the_path": {"before": {"eV_against_the_top_on_the_structures_mesh": -1.04, "parting_C8–H11_Å": 1.1, "bonded": "C to 1 Ru and 1 Si (×2); C to 1 Ru (×2)"}, "top": {"eV_against_the_top_on_the_structures_mesh": 0.0, "parting_C8–H11_Å": 1.7, "bonded": "C to 1 Ru and 1 Si (×2); C to 1 Ru; H to 1 Ru"}, "after": {"eV_against_the_top_on_the_structures_mesh": -0.45, "parting_C8–H11_Å": 4.91, "bonded": "C to 1 Ru and 1 Si (×2); C to 1 Ru; H to 1 Ru"}}, "at_the_top": {"bonds_to_the_slab_Å": {"C1–Si(s)": [1.9], "C1–Ru(s)": [2.28], "C3–Si(s)": [1.89], "C3–Ru(s)": [2.28], "C5–Ru(s)": [2.28], "H11–Ru(s)": [1.8]}, "own_bonds_Å": {"C1–C3": 1.4, "C3–C4": 1.48, "C4–C5": 1.44, "C4–C8": 1.39}, "bader_charge_e": -1.58, "bader_charges_e": {"C1": -0.74, "C3": -0.75, "C4": 0.01, "C5": -0.14, "C8": -0.07}, "work_function_eV": {"clean": 5.14, "with_it": 4.57}, "d_band_centre_of_the_bonded_atoms_when_clean_eV": -1.33, "largest_move_of_a_slab_atom_Å": 0.2, "wavenumbers_cm-1": "663i 105 181 204 295 312 352 423 479 537 558 579 627 684 735 785 844 869 928 967 1010 1074 1105 1223 1341 1394 1424 1475 2992 3028 3037 3061 3128", "structure_Å": "C1 0.00 0.00 1.54; H2 -0.01 0.61 2.44; C3 -0.77 -1.16 1.42; C4 -1.53 -2.04 2.33; C5 -2.97 -2.08 2.18; H6 -3.47 -2.91 2.70; H7 -3.46 -1.12 2.36; C8 -0.79 -3.07 2.91; H9 -1.29 -3.85 3.49; H10 0.28 -2.92 3.10; H11 -0.36 -3.96 1.52; Si(s) 1.18 0.29 0.08; Ru(s) -1.59 0.37 -0.05; Si(s) -0.49 -2.20 -0.13; Ru(s) -3.22 -2.16 -0.09; Ru(s) 0.19 -4.52 -0.10"}}, "notes": ["No barrier was sought between the gas and its adsorbed state."], "run_times": ["a search for a fragment's poses with the learned potential PET-MAD (75 atoms): 474 s on 16 vCPUs (AMD EPYC).", "a search for a step's saddles with the learned potential PET-MAD (75 atoms): 746 s on 16 vCPUs (AMD EPYC).", "rev-vdW-DF2 search for a saddle and its ends in our DFT code, with the learned potential PET-MAD choosing the steps (75 atoms): 735 s on 16 vCPUs (AMD EPYC).", "rev-vdW-DF2 relaxation of a slab in our DFT code (64 atoms): 22 s on 16 vCPUs (AMD EPYC).", "rev-vdW-DF2 single point on a slab in our DFT code, with a search for lower electronic states, 3 runs (64 to 75 atoms): 13 to 164 s each on 16 vCPUs (AMD EPYC).", "r²SCAN+rVV10 single point on a slab in our DFT code, with a search for lower electronic states, 2 runs (64 to 75 atoms): 79 to 209 s each on 16 vCPUs (AMD EPYC, Intel Xeon).", "optB88-vdW single point on a slab in our DFT code, with a search for lower electronic states, 2 runs (64 to 75 atoms): 22 to 71 s each on 16 vCPUs (AMD EPYC, Intel Xeon).", "RPBE single point on a slab in our DFT code, with a search for lower electronic states, 2 runs (64 to 75 atoms): 19 to 43 s each on 16 vCPUs (AMD EPYC).", "searches for saddles and their ends with a learned potential, and not DFT (75 atoms): 5 s on one shared H100.", "rev-vdW-DF2 force constants of an adsorbate by finite differences in our DFT code, 2 runs (75 atoms): 423 to 2,120 s each on 16 vCPUs (Intel Xeon)."]}